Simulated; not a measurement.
{"formula": "Sr3Mg2Cu2As4", "space_group": "P-3m1", "property": "point defect", "of": {"defect": "Mg on Cu's site"}, "method": {"name": "r²SCAN supercell at one k-point, searched from several starting structures in PBEsol, corrected for its size, and set against HSE06's band edges", "program": "VASP 6.6.1, with our DFT code for the band edges and the permittivity, and pydefect 0.10.1 for the correction"}, "notes": ["Charges from +1 to −1 were calculated, in a supercell of 77 atoms whose images lie 11.4 Å apart. There, at one mean-value k-point, away from Γ, VASP relaxed ten defect structures with PBEsol, and then, with r²SCAN, the best at each charge that the defect held. A relaxation stops, often at its first step in the second functional, once it is predicted to gain under 4 meV more in the first or 8 meV in the second, and that gain is counted. One that runs out of steps may have up to 50 meV left. The size correction (after Kumagai and Oba) uses a static permittivity of 15.8 to 16.1 by axis.", "Only the nearest neighbours are listed, so longer bonds may be left out."], "caution": "Some of these results are doubtful; see the notes after them.", "structure": {"cell": {"a": 4.317, "c": 15.979}, "sites": [["Sr", "1a", 0, 0, 0], ["Sr", "2c", 0, 0, 0.265], ["Mg", "2d", "1/3", "2/3", 0.4405], ["Cu", "2d", "1/3", "2/3", 0.867], ["As", "2d", "1/3", "2/3", 0.1325], ["As", "2d", "1/3", "2/3", 0.6113]], "relaxed_in": "r²SCAN", "starting_structure": "a calculated one from the Alexandria database"}, "values": {"host_band_gap_eV": 1.0, "stable_charges": [1, 0], "transition_levels": [{"charges": "+1/0", "above_valence_band_eV": 0.96, "below_conduction_band_eV": 0.04, "kind": "shallow donor"}], "formation_energy_with_fermi_level_at_valence_band_top_eV": {"+1": 0.6, "0": 1.56}, "formation_energy_with_fermi_level_in_mid_gap_eV": 1.09, "growth_for_these_energies": {"favours_the_defect": "most", "chemical_potentials_from_elements_at_0_K_eV": {"Mg": -0.72, "Cu": 0.0}, "in_equilibrium_with": ["the phases into which the crystal would decompose, in its place", "elemental Cu", "solid SrCuAs from the Materials Project", "solid Sr₂MgAs₂ from OQMD"]}, "opposite_growth": {"chemical_potentials_from_elements_at_0_K_eV": {"Mg": -1.38, "Cu": 0.0}, "in_equilibrium_with": ["the phases into which the crystal would decompose, in its place", "solid SrMg₂As₂ from the Materials Project", "solid SrCu₂As₂ (structure by analogy)"], "adds_to_formation_energy_eV": 0.66}}, "ground_state": {"method": "r²SCAN", "program": "our DFT code", "energy_above_hull_meV_per_atom": 7, "magnetic_order": "none"}, "notes_on_the_results": {"notes": ["Aligned by the mean electrostatic potential, HSE06's valence-band top lies 0.31 eV below r²SCAN's, and its conduction-band bottom 0.11 eV above r²SCAN's, whose gap is 0.58 eV with the supercell's settings. Unless it is said below, a deep level stays put while those edges move, so its depth changes by that edge's shift.", "The level (+1/0) is shallow: no deeper state of its electron was found by a search that began in PBEsol, and a hydrogen-like model with a calculated band mass of 0.66 free-electron masses binds it by roughly 0.035 eV.", "At a charge of +1, it has 3 As at 2.56 Å, where Cu had 3 As at 2.49 Å.", "These energies put the crystal 7 meV per atom above its competing phases of other formulas, which is within the functional's error, so it is taken as level with them, which narrows the chemical potentials' range or fixes them.", "At a charge of −1 the extra electrons spread widely from each of the search's usual starting structures that settled in PBEsol, whose conduction band lies too low. So four distorted starting structures were relaxed again at a k-point where that band lies 0.23 eV higher. None gave a settled structure with those electrons localised in the gap. A DX centre isn't ruled out.", "The remaining notes are on the crystal's structure and ground state.", "At its size, the gap in r²SCAN is typically 20 to 40% too narrow, by our tests, and can be under half the real one."], "on_the_method": {"known_error": "This sort of defect wasn't checked systematically, but donors' levels deeper than 0.1 eV were 0.4 eV from measured ones on average, and anion vacancies' 0.6 eV; formation energies were 0.5 eV off for Schottky and Frenkel pairs, nearly all in halides, and a like calculation of neutral oxygen vacancies was 0.8 eV off."}}, "run_times": {"this_property": ["Our DFT code, r²SCAN single point (11 atoms, 54 k-points): 9 s on 4 vCPUs (AMD EPYC).", "Our DFT code, HSE06 single point with band energies, 2 runs (11 atoms, 98 k-points, bands at 1 k-point): 71 to 73 s each on 16 vCPUs (AMD EPYC).", "Our DFT code, r²SCAN single point with band energies (11 atoms, 98 k-points, bands at 4 k-points): 9 s on 4 vCPUs (AMD EPYC).", "Our DFT code, r²SCAN DFPT Γ-point phonons, permittivity and Born charges with their ground state (11 atoms, 98 k-points, 242-point k-mesh for the density and further k-points of its own for the field's response): 2.4 min on 16 vCPUs (AMD EPYC).", "pydefect, finite-size charge corrections, 9 runs: 2 to 3 s each on 4 vCPUs (AMD EPYC), summing to 24 s.", "Its runs, timed or not, include those on the perfect crystal, and any on an element, but not those behind its hull of competing phases."]}}